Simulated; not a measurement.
{"formula": "PrCuS2", "space_group": "P2_1/c", "property": "elastic stiffness", "method": {"name": "r²SCAN, from the stresses under strains of about 1% with the atoms relaxed, at 0 K", "program": "our DFT code", "known_error": "In our tests of r²SCAN on semiconductors and insulators without moments, the bulk modulus was typically 6% from the measured one (167 crystals), and the shear modulus 4%, mostly too high (57)."}, "notes": ["The constants are the independent ones, in Voigt's notation, with x along a and y in the plane of a and b.", "The first three moduli are a polycrystal's, as Hill's means of Reuss's and Voigt's bounds, and they give the sound speeds and the Debye temperature. The hydrostatic bulk modulus is a single crystal's, in the limit of zero pressure. The minimum conductivity is Cahill's estimate of what vibrations alone would carry in the same solid fully disordered, at high temperature, and isn't the crystal's.", "An elastically stable crystal can still have unstable vibrations.", "With 4f held in the core, any softening from those electrons' order or their response to a strain is left out. In our tests on 19 such crystals of trivalent lanthanides, eight of them elements, the bulk modulus was typically 4% from the measured one.", "The remaining notes are on the crystal's structure and ground state.", "Pr is calculated as trivalent, with its 4f electrons held in the core, so their moment and levels are left out. Its PAW file is pslibrary's, regenerated with an added f projector that was set by agreement with VASP.", "r²SCAN puts Cu's and Ag's filled d levels too high, so such a compound's gap is typically 0.6 to 1.1 eV too narrow, and can close."], "structure": {"cell": {"a": 6.564, "b": 7.242, "c": 6.899, "beta": 97.8}, "sites": [["Pr", "4e", 0.1906, 0.052, 0.3013], ["Cu", "4e", 0.4243, 0.66, 0.4468], ["S", "4e", 0.0886, 0.7253, 0.4983], ["S", "4e", 0.4136, 0.1157, 0.725]], "relaxed_in": "r²SCAN", "starting_structure": "a measured one from the Crystallography Open Database"}, "values": {"bulk_modulus_GPa": 78.2, "shear_modulus_GPa": 41.0, "young_modulus_GPa": 105, "poisson_ratio": 0.28, "elastically_stable": true, "elastic_constants_GPa": {"C11": 106, "C12": 56.9, "C13": 53.9, "C22": 158, "C23": 50.0, "C33": 125, "C44": 44.8, "C55": 37.0, "C66": 52.8, "C15": 3.4, "C25": -2.4, "C35": -4.7, "C46": -5.1}, "density_g_per_cm3": 5.49, "hydrostatic_bulk_modulus_GPa": 77.3, "bulk_modulus_bounds_GPa": [77.3, 79.0], "shear_modulus_bounds_GPa": [39.8, 42.2], "universal_anisotropy_index": 0.32, "bulk_over_shear_modulus": 1.91, "young_moduli_along_x_y_z_GPa": [73.4, 123, 93.3], "linear_compressibilities_along_x_y_z_per_TPa": [5.58, 2.92, 4.44], "longitudinal_sound_speed_km_per_s": 4.92, "transverse_sound_speed_km_per_s": 2.73, "mean_sound_speed_km_per_s": 3.04, "debye_temperature_K": 332, "minimum_lattice_thermal_conductivity_W_per_m_K": 0.78}, "ground_state": {"method": "r²SCAN", "program": "our DFT code", "energy_above_hull_meV_per_atom": 0, "magnetic_order_without_4f_moments": "none"}, "run_times": {"this_property": ["Our DFT code, r²SCAN relaxation in a fixed cell for the elastic constants, 9 runs (16 atoms, 60 k-points): from 12 s (2 steps) to 28 s (5 steps) on 16 vCPUs (AMD EPYC), summing to 3.3 min."]}}